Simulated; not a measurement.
{"formula": "Sr3CrV2O9", "space_group": "P-3m1", "property": "electric field gradients and quadrupole couplings", "method": {"name": "r²SCAN+U (U = 1 eV on Cr and 1 eV on V)", "program": "dft", "known_error": "In our tests on 74 crystals, none a known magnet or with a U, 83 quadrupole couplings lay typically 10% from the measured ones, but small ones can be far off, and in four salts with nearly degenerate d orbitals Fe's Mössbauer splittings were mostly 1.6 to 3 times too large."}, "notes": ["The gradients are those of the magnetic state, whose order, uneven filling of the orbitals or slight distortion can give a site a gradient or an asymmetry that the structure's symmetry forbids.", "The remaining notes are on the crystal's structure and ground state.", "r²SCAN+U can choose the wrong magnetic order, or give one to a crystal that really has none."], "caution": "Some of these results are doubtful; see the notes after them.", "values": {"sites": null}, "structure": {"cell": {"a": 5.429, "c": 6.656}, "sites": [["Sr", "1a", 0, 0, 0], ["Sr", "2d", "1/3", "2/3", 0.3328], ["Cr", "1b", 0, 0, 0.5], ["V", "2d", "1/3", "2/3", 0.8287], ["O", "3e", 0.5, 0, 0], ["O", "6i", 0.1698, 0.8302, 0.6716]], "relaxed_in": "r²SCAN+U (U = 1 eV on Cr and 1 eV on V)", "starting_structure": "a calculated one from the Alexandria database"}, "ground_state": {"method": "r²SCAN+U", "program": "dft", "energy_above_hull_meV_per_atom": 40, "magnetic_order": "ferrimagnetic"}, "notes_on_the_results": {"notes": ["The gradients are for atoms at rest. Vzz is the tensor's principal value of largest size, in 10²¹ V/m², and η its asymmetry. C_Q is the size of eQVzz/h, for ⁵¹V, which has spin 7/2 and Q = −52 mb (Stone, IAEA, INDC(NDS)-0833, 2021). A site's number counts its element's sites in the structure's order. None is given as a value, since a gradient at V didn't settle.", "The gradient at V didn't settle, since its Vzz of about −0.42 changes by 0.21 on a coarser mesh of k-points.", "Vzz at other sites: Sr1 −0.29, Sr2 +0.21, Cr −0.13, O1 +4.08, O2 +4.89.", "At another element's site that isn't called unsure, a coarser mesh of k-points may change the gradient by up to a quarter, or by 0.04 × 10²¹ V/m² where it is small.", "The remaining notes are on the crystal's structure and ground state.", "The electrons with a U may settle in several states, and this is the lowest that a search found in this cell.", "The crystal comes out as a metal with its U, which suits insulators: a U favours moments, and an order of charges or orbitals that would open a gap can be missed."]}, "run_times": {"this_property": ["r²SCAN+U single point with electric field gradients, 2 runs (15 atoms, spin-polarised): 50 s (486 k-points) and 1.9 min (1,152 k-points) on 16 vCPUs (AMD EPYC)."]}}